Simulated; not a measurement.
{"formula": "LiAlO2", "space_group": "P4_12_12", "property": "sound speeds, the Debye temperature, and rough estimates of the thermal conductivity", "method": {"name": "Christoffel's equation for sound, starting from the crystal as relaxed in revPBE", "program": "dft", "run_in": "revPBE", "by_quantity": ["Debye temperature, longitudinal speed of sound, transverse speed of sound: revPBE, from the elastic constants"], "in_general": "The elastic constants, from strained cells in the ground state's own method, give the speeds and the Debye temperature. Cahill's model gives the conductivity of a glass, and Slack's formula a rough one for the crystal, with no scattering calculated and the anharmonicity guessed from Poisson's ratio. In our test on 51 measured crystals, with r²SCAN's elastic constants, Slack's was typically off by a factor of 2.6, either way. The ground state's own program gives the stresses. Our own scripts fit the elastic constants to them, and apply the published formulas."}, "structure": {"cell": {"a": 5.27, "c": 6.355}, "sites": [["Li", "4a", 0.1861, 0.1861, 0], ["Al", "4a", 0.8228, 0.8228, 0], ["O", "8b", 0.1606, 0.7904, 0.9773]], "relaxed_in": "revPBE", "starting_structure": "a measured one from the Crystallography Open Database"}, "values": {"longitudinal_sound_speed_of_a_polycrystal_in_km/s": 7.95, "shear_sound_speed_of_a_polycrystal_in_km/s": 4.58, "Debye_mean_of_the_sound_speeds_in_km/s": 5.07, "highest_sound_speed_in_any_direction_in_km/s": 8.25, "lowest_sound_speed_in_any_direction_in_km/s": 3.96, "acoustic_impedance_of_a_polycrystal_in_MRayl": 19.7, "Debye_temperature_from_the_elastic_constants_in_K": 678, "least_lattice_thermal_conductivity_at_300_K_by_Cahill's_model_in_W/(m_K)": 1.44, "lattice_thermal_conductivity_at_300_K_by_Slack's_formula_in_W/(m_K)": 8.5}, "notes_on_the_results": {"notes": ["Sound, from the elastic constants by the DFT code's revPBE: in a polycrystal 7.95 km/s lengthwise and 4.58 in shear, from a bulk modulus of 87.3 GPa, a shear modulus of 52.0 GPa and a density of 2.48 g/cm³. Its acoustic impedance is 19.7 MRayl.", "The three waves' speeds in km/s are 7.42, 4.95 and 4.90 along a; 8.00, 4.90 and 4.90 along c. Over all directions they range from 3.96 to 8.25.", "Debye temperature: 678 K, from a mean speed of 5.07 km/s, which is over the single crystal's directions and weights the slowest waves most.", "Cahill's model gives 1.44 W/(m K) at 300 K for the conductivity that its lattice would have as a glass, which is roughly the least that it could have.", "Slack's formula gives 8.5 W/(m K) at 300 K, for 16 atoms in the primitive cell and a Grüneisen parameter of 1.51, which is only guessed from Poisson's ratio, 0.25. No scattering of phonons was calculated."]}, "run_times": {"this_calculation": ["revPBE relaxation in a fixed cell for the elastic constants, 2 runs (16 atoms, 96 k-points, 5 steps): 6 to 13 s each on 16 vCPUs.", "revPBE relaxation in a fixed cell for the elastic constants, 3 runs (16 atoms, 96 k-points): from 6 s (2 steps) to 37 s (4 steps) on 4 vCPUs, summing to 80 s.", "Together these used 10 vCPU-minutes."]}}